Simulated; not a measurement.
{"formula": "YNi2Ga2", "space_group": "P4/nmm", "property": "magnetic ground state among collinear orders", "method": {"name": "r²SCAN", "program": "dft", "known_error": "On metals of V to Ni other than oxides and halides in our tests, it told rightly whether a magnet has a net moment or is an antiferromagnet in 82 of 96, made strong magnets' net moments 14% too large on average, and gave moments to 13 of 22 that have no magnetic order. Its competing phases and elements may have used any of our builds. Put on one zero, their energies agreed within 0.13 meV per atom in nine of ten, but about one magnetic run in fifty ended in another state."}, "notes": ["The moments are spins alone, and a site's is that within a sphere whose radius is about 0.4 of its atom's shortest bond.", "A label such as Ni1 counts that element's sites, in the structure's order.", "Plain r²SCAN's moments in the antiferromagnetic metals that we tested were about right where the measured ones are large, but 1 to 2 μB too high where those are about 2 μB or less. Plain r²SCAN also gives moments, small or large, to many metals that have no magnetic order."], "caution": "Some of these results are doubtful; see the notes after them.", "structure": {"origin_choice": 2, "cell": {"a": 4.044, "c": 9.781}, "sites": [["Y", "2c", 0.25, 0.25, 0.249], ["Ni", "2a", 0.75, 0.25, 0], ["Ni", "2c", 0.25, 0.25, 0.6332], ["Ga", "2b", 0.75, 0.25, 0.5], ["Ga", "2c", 0.25, 0.25, 0.8725]], "relaxed_in": "r²SCAN", "starting_structure": "a calculated one from the Open Quantum Materials Database"}, "values": {"magnetic_order": "antiferromagnetic", "kind_of_order_is_decided_in_this_method": false, "net_moment_μB_per_formula_unit": 0.0, "site_moments_μB": {"Ni1": [0.33, -0.33]}, "list_of_orders": [{"order": "parallel spins", "energy_meV_per_magnetic_atom": 0}, {"order": "the ground state's order (spins opposed in none of the Ni1–Ni1 pairs at 2.85 Å and all at 9.82 Å)", "energy_meV_per_magnetic_atom": 2.9}, {"order": "no moments", "energy_meV_per_magnetic_atom": 11.6}, {"order": "spins opposed in half of the Ni1–Ni1 pairs at 2.85 Å and all at 9.82 Å (0.2 μB on Ni)", "energy_meV_per_magnetic_atom": 17.9}]}, "ground_state": {"method": "r²SCAN", "program": "dft", "energy_above_hull_meV_per_atom": 22}, "notes_on_the_results": {"notes": ["By their coarse meshes of k-points, the list's energies can be several meV off.", "The magnetic order is undecided, since the lowest states are too close to rank with confidence. One of them has a net moment of 0.3 μB per formula unit, and the values are for another. Spins are parallel out to 9.04 Å, and opposed in all of the Ni1–Ni1 pairs at 9.78 Å and in all at 10.19 Å. The spins form alternating (001) layers, 9.8 Å apart. DFT often gives a metal weak moments that the real one lacks, so this one's may not be real.", "This is the lowest state found from 11 collinear starts. The list's distances and energies, per magnetic atom, are from rougher runs with fewer k-points, on the structure relaxed from parallel spins. With the two compared states relaxed and with the full k-points, this state lies 0.9 meV per magnetic atom below parallel spins. The atoms that count as magnetic here are half of the Ni."]}}